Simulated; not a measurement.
{"formula": "Y2Zn6Sn3", "space_group": "P-62m", "property": "orbital make-up of the electronic states", "method": {"name": "r²SCAN, with Löwdin's projections of the states", "program": "our DFT code", "known_error": "In our tests on 61 crystals, our DFT code and VASP agreed within 0.05 eV on a centre and 1 point on a share nine times in ten, but another choice of orbitals often changes a share by 10 to 60% of itself, and typically moves a centre by 0.1 eV, or by 0.3 for an early metal's d and 0.7 for a metal's p."}, "notes": ["Our DFT code projects the states on free atoms' orbitals, made orthogonal by Löwdin's method, and our own script averages over energy, so counts and shares are approximate.", "A shell's centre is the mean energy of the middle 80% of its filled states, over all its element's atoms, and its marks are the means around their 10% and 90% points. Its count includes its share of the bonds, so a formally empty shell has one too.", "In our tests against measurement (in arXiv:1505.05245 and arXiv:2007.11150), r²SCAN put the d states of Zn and Cd 1.6 to 3.2 eV too high.", "Energies are from the Fermi level, and states are counted down to −17 eV. A shell may have gaps between its marks, so its centre is a mean and needn't be a level. Weight in a distant band can pull a mark far out, and the centre too.", "Densities of states are of both spins, and are converged to about 5%, except beside narrow peaks and in dips. Those at the Fermi level are averaged over about 0.1 eV, so beside a steep edge they take in its tail.", "The rest of the states lies in shells that aren't named, such as most elements' outer s, or in no orbital, as between the atoms. Most metals' empty p shells aren't projected on, so their neighbours' counts and shares take in part of that weight.", "The d shell of Y is wide enough to take in part of the neighbours' states, so its weight in the filled states and at the Fermi level can be too high.", "These states are calculated without spin–orbit coupling, which would split Sn 5p.", "The remaining notes are on the crystal's structure and ground state.", "r²SCAN puts grey tin, the reference for Sn, about 0.1 eV per atom too far below white tin, the metal (against the real difference in Mehl et al., arXiv:2010.07168). So a metal's formation energy can be about 0.1 eV too high for each Sn atom, as our fit to measured intermetallics also finds, with a wide scatter. That changes its energy above the hull only where elemental Sn is a competing phase."], "values": {"filled_shells": {"Y 4d": {"electrons_per_atom": 2.4, "centre_eV": -2.5, "lower_mark_eV": -7.2, "upper_mark_eV": -0.5}, "Zn 3d": {"electrons_per_atom": 10.0, "centre_eV": -8.05, "lower_mark_eV": -8.5, "upper_mark_eV": -7.6}, "Sn 5s": {"electrons_per_atom": 1.5, "centre_eV": -8.37, "lower_mark_eV": -10.2, "upper_mark_eV": -4.0}, "Sn 5p": {"electrons_per_atom": 3.7, "centre_eV": -3.3, "lower_mark_eV": -6.8, "upper_mark_eV": -1.1}}, "states_at_the_fermi_level_per_eV_per_atom": 0.2, "mean_states_per_eV_per_atom_in_ranges_from_the_fermi_level": {"−1.5 to 0 eV": 0.3, "−0.3 to 0 eV": 0.19, "0 to 0.3 eV": 0.22, "0 to 1.5 eV": 0.41}, "shares_at_the_fermi_level_percent": {"Y 4d": 44, "Sn 5p": 19, "Sn 5s": 2, "Zn 3d": 1, "the rest": 34}, "states_at_the_fermi_level_per_eV_per_atom_of_its_element": {"Y 4d": 0.49, "Zn 3d": 0.005, "Sn 5s": 0.014, "Sn 5p": 0.14}}, "structure": {"cell": {"a": 7.893, "c": 4.171}, "sites": [["Y", "2c", "1/3", "2/3", 0], ["Zn", "3f", 0.1823, 0, 0], ["Zn", "3g", 0.7296, 0, 0.5], ["Sn", "3g", 0.3933, 0, 0.5]], "relaxed_in": "r²SCAN", "starting_structure": "a calculated one from the Alexandria database"}, "ground_state": {"method": "r²SCAN", "program": "our DFT code", "energy_above_hull_meV_per_atom": 107, "magnetic_order": "none"}, "notes_on_the_results": {"notes": ["Within 1.5 eV of the Fermi level the density of states, per eV and atom and averaged over about 0.1 eV, is highest (0.68) at +1.10 eV. Within 1.5 eV of the Fermi level it is lowest (0.17) at −0.35 eV."]}, "run_times": {"this_property": ["Our DFT code, r²SCAN single point with density of states (11 atoms, 225 k-points, 1,600-point k-mesh for the density of states): 34 s on 16 vCPUs (Intel Xeon)."]}}